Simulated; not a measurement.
{"material": "ZrO2 with Ce on 12.5% of the cation sites, as a (001) film at 0% biaxial strain", "series": ["ZrO2 with n Ce on cation sites, in a cell of 32 formula units, as a (001) film at 0% strain: the number n changes", "Fluorite oxides with 4 Ce on cation sites, in a cell of 32 formula units, as a (001) film at 0% strain: the host changes", "ZrO2 with 4 X on cation sites, in a cell of 32 formula units, as a (001) film at 0% strain: the element X changes", "ZrO2 with 4 Ce on cation sites, in a cell of 32 formula units, as a (001) film: the strain changes"], "method": "Plane-wave PAW DFT in our DFT code, with static nuclei, in a neutral periodic cell of 32 formula units, Zr28Ce4O64. Structures were searched with the learned potential PET-MAD, which also proposed the steps, and relaxed on r²SCAN+rVV10's forces at the k-point (¼, ¼, ¼). Values in r²SCAN, PBEsol and LDA are each relaxed again in that functional, on its own lattice, and HSE06's are single points on the r²SCAN+rVV10 structures. Energies, gaps and charges are taken on four k-points that include Γ, after a search for lower electronic states, which also tries spin in the main method, and in the others if the gap is narrow. A gap is between the last filled and the first empty level there, a defect's included. The smooth cutoff is centred at 570 eV, or 510 eV in HSE06. The film is a bulk cell with no surfaces, whose plane is held at this strain from the same composition's stress-free polar phase (positive is tensile). It can stretch and shear out of that plane. The polar phase's long axis is a, its polar and spacer layers alternate along b, and its polar axis is c. Space groups are those of the pure oxides. The starting state was tested for a plateau by relaxing its atoms further, towards 0.001 eV/Å, and then its cell if they moved, and any fall of over 0.5 meV per formula unit was kept. The reversed states and any minimum on a route weren't tested so. The cations are in one fixed quasi-random arrangement. Coordinations are Hoppe's effective ones, with their weighted bond lengths. The dopants' and vacancies' sites aren't searched again in the reversed state, so it can differ in energy. Uniform reversal is a climbing elastic band on which the rows of anions along c are held in step, as is the ions' net shift along a and b. The atoms are otherwise free. A barrier is its top over the starting state. That top wasn't tested for a second unstable direction, so a lower way may lie beside it. The polarisation is half the charge that a reversal moves along c, by Berry phases. Those phases, and the images' and the reversed state's energies, are at (¼, ¼, ¼). The steepest slope is the field along c at which the band's own path would run downhill throughout. Nothing is relaxed in a field, so it only estimates the intrinsic coercive field. Real films switch by nuclei and moving walls, at lower fields. The free path holds no atoms, and its barrier depends on the cell's size. It was searched with PET-MAD, on which its way between the saddles rests. The other methods have only the saddle that is highest in the main one.", "known_errors": ["The checks against measurements give mean differences, for r²SCAN+rVV10 unless another method is named. Our marks were set beforehand. A value's is in brackets, and changes between compositions or stresses have to be within 50% of their size, with 80% going the right way.", "The polarisation by the tetragonal route, against spontaneous ones inferred from Y-doped HfO2 films: 12% off on 3 values (mark 20%). This met our marks.", "That polarisation, against √3 times the remanent one of (111) HfO2 films with Ce, Y or Zr: 2.1 times as large on 5 values (mark 20%); the changes are 46% off; 2 of 2 go the right way. This missed our marks. A remanent value counts only the part of a film that is polar and switches.", "The steepest slope of a uniform reversal's energy against its polarisation, on the route where it's least, against the coercive fields along c of (111) HfO2 films with Ce, Y or Zr: 7.7 times as large on 5 values (mark 50%). This missed our marks. Films switch by nuclei and moving walls.", "Barriers have no measured values. Other dopants weren't checked, nor the effects of vacancies or strain.", "VASP's r²SCAN+rVV10 differs by 4% on 22 barriers (of 74 meV per formula unit on average).", "In undoped crystals, on 24 barriers (of 106 meV per formula unit on average), the differences from the RPA are 5% for r²SCAN+rVV10, 7% for r²SCAN, 5% for PBEsol, 9% for LDA and 12% for HSE06.", "The free path is searched twice, the second time harder, and the lower sound one is kept. ", "Our DFT code warns that the Berry phases' mesh is coarse, but 2×2×4 k-points changed 15 polarisations by 0.3% at most.", "Another quasi-random arrangement of the dopants changed 48 uniform barriers by 11% on average, and 37 meV per formula unit at most."], "starting_state": {"r²SCAN+rVV10": {"a_b_c_A": [5.307, 5.112, 5.141], "angles_deg": [89.6, 90.0, 90.0], "volume_per_cation_site_A3": 34.87, "by_element": {"Ce": {"coordination": 6.8, "bond_A": 2.273, "bader_charge_e": 2.41}, "Zr": {"coordination": 6.7, "bond_A": 2.15, "bader_charge_e": 2.69}, "O": {"coordination": 3.4, "bond_A": 2.16, "bader_charge_e": -1.33}}, "mean_anion_shifts_from_fluorite_A": {"tetragonal_along_a": 0.344, "polar_along_c": 0.263, "antipolar_along_c": 0.261}, "mean_stress_in_the_plane_GPa": 0.0}, "gap_eV": {"r²SCAN+rVV10": 2.3, "HSE06": 3.87}}, "uniform_reversal": {"by the tetragonal structure": {"motion": "The threefold oxygens go back through their fluorite sites, and the same layers end polar.", "barrier_meV_per_formula_unit": {"r²SCAN+rVV10": 25.6, "r²SCAN": 25.7, "PBEsol": 23.6, "HSE06": 25.5}, "polarisation_uC_per_cm2": {"r²SCAN+rVV10": 47.6, "r²SCAN": 45.6, "PBEsol": 47.9, "LDA": 49.1}, "steepest_slope_as_a_field_there_and_back_MV_per_cm": {"r²SCAN+rVV10": [7.0, 6.5], "r²SCAN": [7.0, 6.4], "PBEsol": [6.6, 6.1], "LDA": [6.3, 5.6]}, "reversed_state's_energy_meV_per_formula_unit": {"r²SCAN+rVV10": 3.0, "r²SCAN": 3.0, "PBEsol": 2.9, "LDA": 3.3}, "r²SCAN+rVV10": {"tetragonal_minimum": "yes", "anions'_mean_travel_against_the_cations_A": 0.53, "effective_charge_of_an_anion_over_that_travel_e": -1.95, "images": {"charge_switched_uC_per_cm2": [0.0, 6.3, 12.7, 19.1, 25.2, 35.6, 47.2, 58.9, 70.0, 75.6, 82.2, 88.6, 95.1], "energy_meV_per_formula_unit": [0.0, 4.5, 13.8, 21.7, 24.2, 18.9, 13.3, 25.4, 23.5, 16.1, 7.2, 3.0], "largest_force_left_eV_per_A": 0.03}}, "top": {"r²SCAN+rVV10": {"a_b_c_A": [5.307, 5.112, 5.143], "angles_deg": [90.4, 90.0, 90.0], "volume_per_cation_site_A3": 34.88, "by_element": {"Ce": {"coordination": 7.1, "bond_A": 2.286, "bader_charge_e": 2.41}, "Zr": {"coordination": 6.3, "bond_A": 2.141, "bader_charge_e": 2.69}, "O": {"coordination": 3.2, "bond_A": 2.155, "bader_charge_e": -1.33}}, "mean_anion_shifts_from_fluorite_A": {"tetragonal_along_a": 0.298, "polar_along_c": -0.12, "antipolar_along_c": -0.097}, "mean_stress_in_the_plane_GPa": 0.1}, "gap_eV": {"r²SCAN+rVV10": 2.49, "HSE06": 4.01}}}, "with the layers changing roles": {"motion": "The spacer layers turn polar as the polar ones turn into spacers. Halfway is the Pbcn structure, or the tetragonal one where the antipolar shift vanishes.", "barrier_meV_per_formula_unit": {"r²SCAN+rVV10": 25.8, "r²SCAN": 25.5, "PBEsol": 23.5, "HSE06": 25.0}, "polarisation_uC_per_cm2": {"r²SCAN+rVV10": 47.4, "r²SCAN": 45.4, "PBEsol": 47.6, "LDA": 48.6}, "steepest_slope_as_a_field_there_and_back_MV_per_cm": {"r²SCAN+rVV10": [6.8, 6.0], "r²SCAN": [6.6, 5.8], "PBEsol": [6.3, 5.6], "LDA": [5.8, 5.1]}, "reversed_state's_energy_meV_per_formula_unit": {"r²SCAN+rVV10": 5.2, "r²SCAN": 5.1, "PBEsol": 4.8, "LDA": 5.2}, "antipolar_shift_near_halfway_A": {"r²SCAN+rVV10": 0.01, "r²SCAN": 0.0, "PBEsol": 0.0, "LDA": 0.0}, "r²SCAN+rVV10": {"anions'_mean_travel_against_the_cations_A": 0.528, "effective_charge_of_an_anion_over_that_travel_e": -1.95, "images": {"charge_switched_uC_per_cm2": [0.0, 11.0, 25.4, 32.4, 40.0, 46.0, 48.7, 50.7, 56.1, 63.3, 70.9, 84.1, 94.8], "energy_meV_per_formula_unit": [0.0, 11.2, 24.4, 21.8, 16.7, 14.5, 14.5, 14.8, 17.6, 23.1, 25.8, 14.6, 5.2], "largest_force_left_eV_per_A": 0.03}}, "top": {"r²SCAN+rVV10": {"a_b_c_A": [5.307, 5.112, 5.144], "angles_deg": [89.7, 90.0, 90.0], "volume_per_cation_site_A3": 34.89, "by_element": {"Ce": {"coordination": 7.1, "bond_A": 2.283, "bader_charge_e": 2.41}, "Zr": {"coordination": 6.3, "bond_A": 2.141, "bader_charge_e": 2.69}, "O": {"coordination": 3.2, "bond_A": 2.155, "bader_charge_e": -1.33}}, "mean_anion_shifts_from_fluorite_A": {"tetragonal_along_a": 0.301, "polar_along_c": -0.125, "antipolar_along_c": 0.102}, "mean_stress_in_the_plane_GPa": 0.0}, "gap_eV": {"r²SCAN+rVV10": 2.49, "HSE06": 4.03}}}, "across the cation planes": {"motion": "The threefold oxygens go on through a plane of cations, by the Pbcm structure. That moves charge the opposite way to the other two routes.", "barrier_meV_per_formula_unit": {"r²SCAN+rVV10": 131.9, "r²SCAN": 145.2, "PBEsol": 137.9, "LDA": 136.1, "HSE06": 166.0}, "polarisation_uC_per_cm2": {"r²SCAN+rVV10": 70.9, "r²SCAN": 72.2, "PBEsol": 71.2, "LDA": 71.8}, "steepest_slope_as_a_field_there_and_back_MV_per_cm": {"r²SCAN+rVV10": [12.8, 12.8], "r²SCAN": [13.7, 13.7], "PBEsol": [13.6, 13.5], "LDA": [13.9, 13.6]}, "reversed_state's_energy_meV_per_formula_unit": {"r²SCAN+rVV10": -0.2, "r²SCAN": -0.2, "PBEsol": -0.2, "LDA": -0.2}, "r²SCAN+rVV10": {"anions'_mean_travel_against_the_cations_A": 0.76, "effective_charge_of_an_anion_over_that_travel_e": -2.03, "images": {"charge_switched_uC_per_cm2": [0.0, 8.6, 33.0, 50.9, 70.8, 90.9, 108.9, 122.9, 133.3, 141.9], "energy_meV_per_formula_unit": [0.0, 7.0, 29.5, 67.5, 111.5, 131.7, 111.4, 67.7, 29.6, 6.9, -0.2], "largest_force_left_eV_per_A": 0.03}}, "top": {"r²SCAN+rVV10": {"a_b_c_A": [5.307, 5.112, 5.015], "angles_deg": [89.8, 90.1, 90.0], "volume_per_cation_site_A3": 34.02, "by_element": {"Ce": {"coordination": 6.7, "bond_A": 2.278, "bader_charge_e": 2.4}, "Zr": {"coordination": 6.1, "bond_A": 2.132, "bader_charge_e": 2.67}, "O": {"coordination": 3.0, "bond_A": 2.133, "bader_charge_e": -1.32}}, "mean_anion_shifts_from_fluorite_A": {"tetragonal_along_a": 0.373, "polar_along_c": 0.626, "antipolar_along_c": 0.626}, "mean_stress_in_the_plane_GPa": 0.6}, "gap_eV": {"r²SCAN+rVV10": 2.27, "HSE06": 3.84}}}}, "easiest_uniform_route": {"r²SCAN+rVV10": "by the tetragonal structure or with the layers changing roles (within 2 meV)", "r²SCAN": "with the layers changing roles or by the tetragonal structure (within 2 meV)", "PBEsol": "with the layers changing roles or by the tetragonal structure (within 2 meV)", "HSE06": "with the layers changing roles or by the tetragonal structure (within 2 meV)"}, "lowest_free_path_found": {"search": "PET-MAD relaxed 14 paths, towards 3 reversed states. The one that was kept, by its r²SCAN+rVV10 top, began as the route with the layers changing roles, taken as a moving front. It has 2 high summits in PET-MAD, of which r²SCAN+rVV10 refined 1.", "barrier_meV_per_formula_unit": {"r²SCAN+rVV10": 22.7, "r²SCAN": 23.1, "PBEsol": 20.7, "LDA": 15.6, "HSE06": 23.0}, "r²SCAN+rVV10": {"barrier_eV_per_cell": 0.73, "barrier_over_the_lowest_uniform_one": 0.89, "rows_of_oxygen_at_the_top": {"under a fifth of the way": 8, "on their way": 7, "over four fifths of the way": 1}}, "top": {"r²SCAN+rVV10": {"a_b_c_A": [5.307, 5.112, 5.143], "angles_deg": [89.4, 89.7, 90.0], "volume_per_cation_site_A3": 34.88, "by_element": {"Ce": {"coordination": 7.3, "bond_A": 2.293, "bader_charge_e": 2.42}, "Zr": {"coordination": 6.3, "bond_A": 2.141, "bader_charge_e": 2.69}, "O": {"coordination": 3.2, "bond_A": 2.156, "bader_charge_e": -1.33}}, "mean_anion_shifts_from_fluorite_A": {"tetragonal_along_a": 0.296, "polar_along_c": 0.111, "antipolar_along_c": 0.092}, "mean_stress_in_the_plane_GPa": 0.3}, "gap_eV": {"r²SCAN+rVV10": 2.47, "HSE06": 3.99}}}, "changes": {"from": "ZrO2 with Ce on 12.5% of the cation sites, stress-free", "the barrier to uniform reversal by the tetragonal structure, in meV per formula unit": {"r²SCAN+rVV10": 1.3, "r²SCAN": 1.2, "PBEsol": 1.3, "LDA": 1.0, "HSE06": 1.2, "methods_agree_on_the_sign": "too close to tell"}, "the barrier to uniform reversal with the layers changing roles, in meV per formula unit": {"r²SCAN+rVV10": 1.1, "r²SCAN": 0.9, "PBEsol": 1.3, "HSE06": 1.0, "methods_agree_on_the_sign": "too close to tell"}, "the barrier to uniform reversal across the cation planes, in meV per formula unit": {"r²SCAN+rVV10": 2.7, "r²SCAN": 3.3, "PBEsol": 2.8, "LDA": 2.6, "HSE06": 4.0, "methods_agree_on_the_sign": "yes"}, "the barrier on the lowest free path found, in meV per formula unit": {"r²SCAN+rVV10": 0.7, "r²SCAN": 0.6, "PBEsol": 0.8, "LDA": 0.9, "HSE06": 0.7, "methods_agree_on_the_sign": "too close to tell"}, "the polarisation that reverses by the tetragonal structure, in μC/cm²": {"r²SCAN+rVV10": -0.1, "r²SCAN": -0.1, "PBEsol": -0.1, "LDA": -0.2, "methods_agree_on_the_sign": "too close to tell"}, "the polarisation that reverses across the cation planes, in μC/cm²": {"r²SCAN+rVV10": 0.2, "r²SCAN": 0.1, "PBEsol": 0.2, "LDA": 0.2, "methods_agree_on_the_sign": "too close to tell"}}, "r²SCAN+rVV10_structure_at_the_top_by_the_tetragonal_structure": {"cell_A": [[10.613, 0.0, 0.0], [0.0, 10.225, 0.0], [0.002, -0.067, 10.285]], "fractional_positions": {"Ce": "0.9944 0.0015 0.0205; 0.2505 0.5007 0.2663; 0.4966 0.4973 0.5190; 0.5020 0.7524 0.7717", "Zr": "0.9939 0.0037 0.5282; 0.0062 0.2465 0.2793; 0.0060 0.2530 0.7738; 0.9921 0.5085 0.0252; 0.9920 0.5016 0.5253; 0.0072 0.7496 0.2774; 0.0063 0.7435 0.7720; 0.2551 0.9994 0.2762; 0.2589 0.0096 0.7759; 0.2406 0.2466 0.0232; 0.2405 0.2440 0.5237; 0.2556 0.5026 0.7751; 0.2447 0.7547 0.0218; 0.2403 0.7435 0.5292; 0.4949 0.0043 0.0283; 0.4923 0.0070 0.5227; 0.5096 0.2417 0.2720; 0.5088 0.2468 0.7780; 0.4960 0.5031 0.0236; 0.5078 0.7495 0.2742; 0.7595 0.0055 0.2777; 0.7565 0.0052 0.7734; 0.7420 0.2480 0.0290; 0.7444 0.2485 0.5274; 0.7588 0.5067 0.2760; 0.7574 0.5036 0.7783; 0.7400 0.7456 0.0259; 0.7453 0.7498 0.5226", "O": "0.1488 0.1256 0.1514; 0.1005 0.1131 0.3951; 0.1477 0.1131 0.6429; 0.1107 0.1259 0.8897; 0.0878 0.3691 0.1355; 0.1487 0.3587 0.3901; 0.0864 0.3618 0.6322; 0.1633 0.3661 0.8832; 0.1397 0.6265 0.1367; 0.1005 0.6206 0.3991; 0.1416 0.6128 0.6454; 0.1018 0.6188 0.8924; 0.0980 0.8667 0.1420; 0.1676 0.8598 0.3828; 0.0864 0.8579 0.6276; 0.1557 0.8685 0.8816; 0.3972 0.1313 0.1497; 0.3504 0.1276 0.4021; 0.3989 0.1282 0.6524; 0.3552 0.1410 0.8976; 0.3438 0.3871 0.1107; 0.4011 0.3736 0.3718; 0.3342 0.3788 0.6312; 0.4213 0.3992 0.8663; 0.4000 0.6344 0.1449; 0.3592 0.6415 0.3978; 0.3810 0.6282 0.6492; 0.3490 0.6309 0.9026; 0.3397 0.8887 0.1311; 0.4184 0.8948 0.3739; 0.3394 0.8856 0.6321; 0.3986 0.8960 0.8887; 0.6460 0.1142 0.1484; 0.6045 0.1190 0.3976; 0.6490 0.1173 0.6463; 0.6023 0.1188 0.8993; 0.5875 0.3582 0.1289; 0.6583 0.3659 0.3822; 0.5966 0.3563 0.6358; 0.6668 0.3608 0.8810; 0.6476 0.6157 0.1470; 0.6121 0.6241 0.3917; 0.6512 0.6200 0.6476; 0.6102 0.6149 0.9014; 0.5854 0.8586 0.1250; 0.6676 0.8622 0.3733; 0.5935 0.8670 0.6188; 0.6596 0.8702 0.8845; 0.8894 0.1421 0.1525; 0.8539 0.1332 0.4014; 0.8986 0.1353 0.6489; 0.8515 0.1368 0.8953; 0.8350 0.3960 0.1236; 0.9068 0.3887 0.3781; 0.8396 0.3900 0.6292; 0.9154 0.3934 0.8765; 0.8961 0.6356 0.1504; 0.8563 0.6336 0.3988; 0.8958 0.6336 0.6472; 0.8540 0.6330 0.9004; 0.8363 0.8859 0.1322; 0.9161 0.8915 0.3778; 0.8369 0.8943 0.6225; 0.9030 0.8839 0.8678"}}, "run_times": ["tighter r²SCAN+rVV10 relaxations of the phases in our DFT code, 6 runs (96 atoms): 51 to 97 s each on 8 vCPUs (AMD EPYC, AMD EPYC 9755, Intel Xeon 6975P-C).", "one route's r²SCAN+rVV10 relaxations and elastic bands in our DFT code, with starts and steps from PET-MAD, 3 runs (96 atoms): 598 to 913 s each on 8 vCPUs (AMD EPYC 9755).", "a search for paths with PET-MAD, and its r²SCAN+rVV10 saddles in our DFT code, 2 runs (96 atoms): 1,163 to 1,774 s each on 16 vCPUs (AMD EPYC 9755).", "r²SCAN+rVV10 single points in our DFT code, with a search for lower electronic states and Bader charges (96 atoms): 1,782 s on 8 vCPUs (AMD EPYC 9755).", "the phases, bands and saddle relaxed again in r²SCAN, in our DFT code, with steps from PET-MAD (96 atoms): 1,650 s on 8 vCPUs (AMD EPYC 9755).", "tighter r²SCAN relaxations of the phases in our DFT code (96 atoms): 340 s on 8 vCPUs (AMD EPYC 9755).", "r²SCAN single points in our DFT code, with a search for lower electronic states (96 atoms): 999 s on 8 vCPUs (AMD EPYC 9755).", "the phases, bands and saddle relaxed again in PBEsol, in our DFT code, with steps from PET-MAD (96 atoms): 1,296 s on 8 vCPUs (AMD EPYC 9755).", "tighter PBEsol relaxations of the phases in our DFT code (96 atoms): 184 s on 8 vCPUs (AMD EPYC 9755).", "PBEsol single points in our DFT code, with a search for lower electronic states (96 atoms): 464 s on 8 vCPUs (AMD EPYC 9755).", "the phases, bands and saddle relaxed again in LDA, in our DFT code, with steps from PET-MAD (96 atoms): 1,292 s on 8 vCPUs (AMD EPYC 9755).", "tighter LDA relaxations of the phases in our DFT code (96 atoms): 152 s on 8 vCPUs (AMD EPYC 9755).", "LDA single points in our DFT code, with a search for lower electronic states (96 atoms): 530 s on 8 vCPUs (AMD EPYC 9755).", "HSE06 single points in our DFT code, with a search for lower electronic states (96 atoms): 93 s on one H100.", "r²SCAN+rVV10 single points in our DFT code, with a search for lower electronic states and Berry phases (96 atoms): 2,613 s on 8 vCPUs (AMD EPYC 9755).", "r²SCAN single points in our DFT code, with a search for lower electronic states and Berry phases (96 atoms): 2,516 s on 8 vCPUs (AMD EPYC 9755).", "PBEsol single points in our DFT code, with a search for lower electronic states and Berry phases (96 atoms): 1,444 s on 8 vCPUs (AMD EPYC 9755).", "LDA single points in our DFT code, with a search for lower electronic states and Berry phases (96 atoms): 1,033 s on 8 vCPUs (AMD EPYC 9755)."]}